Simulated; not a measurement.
{"formula": "Ba4InGe", "space_group": "P-1", "property": "orbital make-up of the electronic states", "method": {"name": "r²SCAN, with Löwdin's projections of the states", "program": "our DFT code", "known_error": "In our tests on 61 crystals, our DFT code and VASP agreed within 0.05 eV on a centre and 1 point on a share nine times in ten, but another choice of orbitals often changes a share by 10 to 60% of itself, and typically moves a centre by 0.1 eV, or by 0.3 for an early metal's d and 0.7 for a metal's p."}, "notes": ["Our DFT code projects the states on free atoms' orbitals, made orthogonal by Löwdin's method, and our own script averages over energy, so counts and shares are approximate."], "caution": "The crystal's structure or ground state is in some doubt; see the notes after the results.", "values": {"filled_shells": null, "shares_at_the_fermi_level_percent": null}, "structure": {"cell": {"a": 7.032, "b": 8.862, "c": 9.656, "alpha": 113.39, "beta": 102.43, "gamma": 96.9}, "sites": [["Ba", "2i", 0.0315, 0.2737, 0.4607], ["Ba", "2i", 0.0961, 0.2176, 0.8553], ["Ba", "2i", 0.3951, 0.6143, 0.2623], ["Ba", "2i", 0.438, 0.0802, 0.2109], ["In", "2i", 0.2087, 0.6422, 0.8698], ["Ge", "2i", 0.3077, 0.9957, 0.4935]], "relaxed_in": "r²SCAN", "starting_structure": "a calculated one from the Alexandria database"}, "ground_state": {"method": "r²SCAN", "program": "our DFT code", "energy_above_hull_meV_per_atom": 52, "magnetic_order": "ferrimagnetic"}, "notes_on_the_results": {"notes": ["A run for this analysis departs from the ground state's: a moment differs by 0.17 μB. So one of the two isn't converged, or they are in different states. For that reason its figures, which follow, don't count as the crystal's values. Filled states per atom, of the shells that this analysis covers, with their centre, and in brackets their mean energies around the 10% and the 90% mark: Ba 5p, 6.0 electrons at −14.41 eV (−14.79 to −14.08); In 5s, 1.7 electrons at −4.75 eV (−4.92 to −4.14); In 5p, 3.6 electrons at −0.63 eV (−2.19 to −0.17); Ge 4s, 1.7 electrons at −7.66 eV (−8.81 to −5.93); Ge 4p, 4.0 electrons at −1.52 eV (−4.27 to −0.56). Energies are from the Fermi level, and states are counted down to −17 eV. A shell may have gaps between its marks, and a little weight in a distant band can pull either one far out.", "A run for this analysis departs from the ground state's: a moment differs by 0.17 μB. So one of the two isn't converged, or they are in different states. For that reason its figures, which follow, don't count as the crystal's values. States at the Fermi level, per eV and per atom of each element: Ba 5d 0.239, In 5s 0.008, In 5p 0.548, Ge 4s 0.006 and Ge 4p 0.093. So the states there are 52% Ba 5d, 30% In 5p, 5% Ge 4p and 12% in other orbitals. The d shell of Ba is wide enough to take in part of its neighbours' states, so its share can be too high. All the states, of both spins, per eV and atom: 0.304 at the Fermi level. Below it they average 0.792 over 0.3 eV and 0.889 over 1.5 eV, and above it 0.491 and 1.005. Within 1.5 eV of the Fermi level, and averaged over about 0.1 eV, that density is highest (1.42) at the upper end of that range. It is lowest (0.13) at the lower end of that range.", "The remaining notes are on the crystal's structure and ground state.", "The crystal's relaxation began in space group C2/c with 12 atoms in the primitive cell, and didn't keep that symmetry.", "DFT often gives a metal weak moments that the real one lacks, so this one's may not be real."]}, "run_times": {"this_property": ["Our DFT code, r²SCAN single point with density of states, 4 runs (24 atoms, 60 k-points, 336-point k-mesh for the density of states, spin-polarised): 16 to 21 min each on 16 vCPUs (AMD EPYC), summing to 71 min.", "Our DFT code, r²SCAN single point with density of states, 4 runs (24 atoms, 210 k-points, 336-point k-mesh for the density of states, spin-polarised): 28 to 34 min each on 32 vCPUs (AMD EPYC), summing to 2.0 h.", "Together these used 84 vCPU-hours.", "Of these, the runs added for the analysis of the shells (methods run: r²SCAN) used 44 vCPU-hours.", "Of these, the runs added for the analysis of the Fermi level (methods run: r²SCAN) used 40 vCPU-hours.", "A calculation may also rest on runs that weren't added for it."]}}